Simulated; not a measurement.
{"subject": "Diffusion of one Cr adatom at a B step (with a triangular microfacet) of fcc Co(111)", "series": ["Adatoms at a B step (with a triangular microfacet) of fcc Co(111), in which the adatom changes", "Cr adatoms at a B step (with a triangular microfacet) of metals' close-packed faces, in which the substrate's metal changes"], "substrate": "The cell has Co₉₆ and one adatom, in 10.06 × 11.80 Å at 90°, and is 24.5 Å high. It was cut from the fcc crystal (a = 3.557 Å in RPBE), with close-packed rows along x, and its lowest 48 atoms are held. The slab is the vicinal (3 3 2) face, whose straight steps have no kinks and lie only five or six rows apart. In RPBE the slab's moments of over 0.3 μB are all parallel. The clean slab was relaxed in each semilocal method, also from one random shake, which found nothing lower by over 0.02 eV. No other reconstruction was tried, whatever the real face does.", "method": {"RPBE": "Plane-wave PAW in the DFT code, with a cutoff of 420 eV (the middle of a smooth one), 3 × 3 k-points centred on Γ, Gaussian smearing of 0.15 eV extrapolated to zero, and a dipole correction. Spin is collinear, with a free moment. Each site and saddle is converged to 0.03 eV/Å on DFT's own forces, and each saddle's DFT curvature along its path is negative or nearly zero, unless a doubt says otherwise. Forces had an SCF tolerance of 1e-6 eV an atom, which is looser than the default. Each energy had the default, and the program's search for lower electronic states. In a magnetic slab that search keeps the order of the slab's moments.", "r²SCAN+rVV10": "Converged in the same way at its own lattice constant (-1.5%), with a cutoff of 510 eV. RPBE's points didn't give its barriers, so it had a search of its own, from those paths.", "search": "The learned potential PET-OMat-S v1.0.0, corrected to this case's 264 RPBE points, proposed the structures. From 17 unlike places it found 8 sites and traced 10 paths between sites, and 2 exchanges with one surface atom, of which DFT followed the lowest if it came within about 0.6 eV of the hops. Every energy here is DFT's, but which sites a saddle joins, and the stability of each point in other directions, rest on that corrected potential.", "left_out": "The energies have no zero-point or thermal part, and no spin–orbit coupling. The cell is neutral, and the surface has no defects but those named."}, "known_errors": ["Against 5 measured barriers along steps, r²SCAN+rVV10's median error is 35% (0.27 eV), and against 10 measured Ehrlich–Schwoebel barriers it is 0.15 eV (120% of their mean size), with 0.68 eV the worst. PBEsol's are 39% and 136%, and RPBE's 30% and 98%. Always guessing the median measured value would err by 18% and 0.05 eV (44%), so both miss our marks. It was noticed afterwards that one measured descent probably counts from a trap at the step's brink. Counted so, r²SCAN+rVV10's median error falls to 0.10 eV (85%), which still misses. Real steps have kinks, at which descent can be easier. On flat faces, mostly of metals, r²SCAN+rVV10's barriers have a median error of 26% against 87 measurements, which misses our mark of 20%.", "Against 26 measured adsorption energies of metal atoms, nearly all on metals, r²SCAN+rVV10's median error is 26% (0.53 eV; always guessing the measured median gives 15%), and it binds too strongly in 21. That misses our mark of 10%.", "A harder search from other starts, begun on another potential, was made for 7 random cases of this sort (1 slower one had not ended, and may do worse). It changed none of 27 barriers by over 0.03 eV, and 1 more had a value in only one of the searches. Rearranged structures are only met by chance, and it met one over 0.1 eV below the usual search's lowest in none of those cases.", "In 4 random cases at steps, one more layer with a finer k-mesh and more vacuum changed barriers by a mean of 0.02 eV (4% of their mean size) and at most 0.05 eV, and adsorption energies by a mean of 0.01 eV (1% or less of their mean size) and at most 0.01 eV. It changed one case's Ehrlich–Schwoebel barriers by more, from +0.09 to -0.06 eV by a hop, and from -0.07 to -0.16 by exchange. Wider terraces weren't tried. "], "meanings": "An adsorption energy is from the clean slab and the free atom, and is negative where the atom binds. The terrace's hop runs along the step, between the first and second rows behind the edge's own. A barrier for descending counts from the lowest site at the brink, or from the terrace's if the brink has none. An Ehrlich–Schwoebel barrier is the descent's saddle less that of the terrace's hop. In an exchange the adatom takes the place of an atom of the edge, and pushes it out to the step's foot. Exchange on the terrace and along the foot isn't covered, though on some (100) faces it is the terrace's easier move.", "doubts": ["Some of these results are doubtful; see the notes after them."], "energies_eV": {"barrier for hopping on the terrace": {"RPBE": 0.074}, "barrier for hopping along the step's foot": {"RPBE": 0.055}, "barrier for descending by a hop": {"RPBE": 0.493}, "Ehrlich–Schwoebel barrier, by a hop": {"RPBE": 0.45}, "barrier for descending by exchange": {"RPBE": 0.313}, "Ehrlich–Schwoebel barrier, by exchange": {"RPBE": 0.269}, "energy at the step's foot, from the terrace": {"RPBE": -0.427}, "adsorption energy at the step's foot": {"RPBE": -2.852}}, "not_found": ["r²SCAN+rVV10 has no barrier for hopping on the terrace, as its search was stopped before it had converged both the site and the saddle.", "r²SCAN+rVV10 has no barrier for hopping along the step's foot, as its search was stopped before it had converged both the site and the saddle.", "r²SCAN+rVV10 has no barrier for descending by a hop, as its search was stopped before it had converged both the site and the saddle.", "r²SCAN+rVV10 has no barrier for descending by exchange, as its search was stopped before it had converged both the site and the saddle."], "rates_per_second": {"about": "At 25, 100, 250 and 400 °C, for crossing one copy of that saddle from the site that its barrier counts from, by transition-state theory with no tunnelling or recrossing. Every method takes RPBE's prefactors, which treat the adatom alone, on a held slab, as a quantum harmonic oscillator. The prefactors haven't been checked against measurements, and an error of 0.1 eV in a barrier changes a rate 49-fold at 25 °C and 5.6-fold at 400 °C.", "hopping on the terrace": {"prefactor": "1.9e12, 1.9e12, 1.9e12, 1.9e12 (from vibrations of 2.1, 2.1 and 4.8 THz at the site, and 2.2 and 5.0 THz across the saddle)", "note": "The barrier is under 3 kT from 25 °C in RPBE. The motion is then no longer by separate hops, and the rate is only a scale.", "RPBE": "1.1e11, 1.9e11, 3.7e11, 5.3e11"}, "hopping along the step's foot": {"prefactor": "1.0e12, 1.0e12, 1.0e12, 1.0e12 (from vibrations of 1.4, 3.3 and 4.7 THz at the site, and 4.3 and 4.9 THz across the saddle)", "RPBE": "1.2e11, 1.9e11, 3.0e11, 4.0e11"}, "descending by a hop": {"prefactor": "1.6e12, 1.6e12, 1.6e12, 1.6e12 (from vibrations of 1.8, 2.2 and 4.8 THz at the site, and 2.7 and 4.5 THz across the saddle)", "RPBE": "7.5e3, 3.5e5, 2.9e7, 3.3e8"}, "descending by exchange": {"prefactor": "1.9e12, 1.9e12, 1.9e12, 1.9e12 (assumed to be that for hopping on the terrace, so these rates may be tenfold off or more)", "RPBE": "9.7e6, 1.1e8, 1.8e9, 8.5e9"}}, "sites_and_saddles_in_RPBE": {"terrace site": {"nearest_neighbours_A": "3 Co at 2.46", "distance_beyond_the_edge's_row_A": -3.58, "height_over_the_edge's_row_A": 2.01, "most_displaced_atom_of_the_slab": "Co, by 0.04 Å", "adatom's_Bader_charge_e": 0.51, "adatom's_Hirshfeld_moment_muB_along_the_top_layer's": -4.18, "change_in_the_work_function_eV": -0.61, "atoms_around_the_adatom_A": "Cr 0.00 0.00 0.00; Co -1.29 -0.36 -2.06; Co 1.29 -0.36 -2.06; Co 0.00 1.82 -1.66; Co 0.00 -2.47 -2.40; Co -2.51 1.77 -1.65; Co 2.51 1.77 -1.65; Co 0.00 0.73 -3.88"}, "saddle on the terrace": {"energy_over_the_terrace_site_eV": 0.074, "nearest_neighbours_A": "1 Co at 2.42, 1 Co at 2.44, 1 Co at 2.70", "distance_beyond_the_edge's_row_A": -3.07, "height_over_the_edge's_row_A": 2.06, "most_displaced_atom_of_the_slab": "Co, by 0.05 Å", "adatom's_Bader_charge_e": 0.5, "adatom's_Hirshfeld_moment_muB_along_the_top_layer's": -4.28, "change_in_the_work_function_eV": -0.62, "adatom's_rough_share_of_the_motion_along_the_path": 0.96, "atoms_around_the_adatom_A": "Cr 0.00 0.00 0.00; Co -0.37 -0.86 -2.23; Co 0.93 1.32 -1.83; Co -1.60 1.27 -1.77; Co 2.14 -0.83 -2.15; Co -2.86 -0.84 -2.18; Co -0.35 3.36 -1.49; Co 0.90 -2.97 -2.56; Co 3.42 1.29 -1.81; Co 0.91 0.23 -4.03"}, "site at the brink": {"energy_over_the_terrace_site_eV": 0.03, "nearest_neighbours_A": "2 Co at 2.45, 1 Co at 2.53", "distance_beyond_the_edge's_row_A": -1.49, "height_over_the_edge's_row_A": 2.02, "most_displaced_atom_of_the_slab": "Co, by 0.04 Å", "adatom's_Bader_charge_e": 0.48, "adatom's_Hirshfeld_moment_muB_along_the_top_layer's": -4.25, "change_in_the_work_function_eV": -0.59, "atoms_around_the_adatom_A": "Cr 0.00 0.00 0.00; Co -1.29 -0.29 -2.06; Co 1.29 -0.29 -2.06; Co 0.00 1.82 -1.75; Co 0.00 -2.40 -2.40; Co -2.51 1.81 -1.71; Co 2.51 1.81 -1.71; Co 0.00 0.82 -3.90"}, "saddle of the descent by a hop": {"energy_over_the_terrace_site_eV": 0.523, "nearest_neighbours_A": "2 Co at 2.38", "distance_beyond_the_edge's_row_A": 1.06, "height_over_the_edge's_row_A": 1.67, "most_displaced_atom_of_the_slab": "Co, by 0.06 Å", "adatom's_Bader_charge_e": 0.41, "adatom's_Hirshfeld_moment_muB_along_the_top_layer's": -4.38, "change_in_the_work_function_eV": -0.55, "adatom's_rough_share_of_the_motion_along_the_path": 0.99, "atoms_around_the_adatom_A": "Cr 0.00 0.00 0.00; Co 1.31 -0.75 -1.83; Co -1.32 -0.75 -1.83; Co 0.00 -2.82 -2.13; Co 0.00 0.42 -3.55; Co 3.77 -0.75 -1.82; Co -3.78 -0.75 -1.82"}, "saddle of the descent by exchange": {"energy_over_the_terrace_site_eV": 0.343, "nearest_neighbours_A": "1 Co at 2.42, 2 Co at 2.45", "distance_beyond_the_edge's_row_A": -0.74, "height_over_the_edge's_row_A": 1.6, "most_displaced_atom_of_the_slab": "Co, by 0.94 Å, with its neighbours 2 Co at 2.29, 1 Cr at 2.42, 2 Co at 2.58, 1 Co at 2.70 Å", "adatom's_Bader_charge_e": 0.45, "adatom's_Hirshfeld_moment_muB_along_the_top_layer's": -3.97, "change_in_the_work_function_eV": -0.4, "adatom's_rough_share_of_the_motion_along_the_path": 0.29, "atoms_around_the_adatom_A": "Cr 0.00 0.00 0.00; Co 0.00 1.94 -1.44; Co 1.28 -1.14 -1.76; Co -1.28 -1.14 -1.76; Co 2.39 0.98 -1.42; Co -2.39 0.98 -1.42; Co 0.00 0.04 -3.51; Co 0.00 -3.24 -2.14; Co 1.32 2.17 -3.30; Co -1.32 2.18 -3.30"}, "site at the step's foot": {"energy_over_the_terrace_site_eV": -0.427, "nearest_neighbours_A": "2 Co at 2.54, 1 Co at 2.56, 1 Co at 2.63, 1 Co at 2.64", "distance_beyond_the_edge's_row_A": 2.34, "height_over_the_edge's_row_A": 0.11, "most_displaced_atom_of_the_slab": "Co, by 0.04 Å", "adatom's_Bader_charge_e": 0.54, "adatom's_Hirshfeld_moment_muB_along_the_top_layer's": -4.01, "change_in_the_work_function_eV": -0.24, "atoms_around_the_adatom_A": "Cr 0.00 0.00 0.00; Co 0.02 -1.12 -2.28; Co -1.26 1.03 -1.96; Co 1.29 1.03 -1.95; Co -1.24 -2.27 -0.50; Co 1.28 -2.26 -0.50; Co 0.02 3.14 -1.56; Co -2.49 -1.11 -2.24; Co 2.53 -1.11 -2.24"}, "saddle along the step's foot": {"energy_over_the_terrace_site_eV": -0.372, "nearest_neighbours_A": "1 Co at 2.32, 1 Co at 2.38, 1 Co at 2.69, 1 Co at 2.70", "distance_beyond_the_edge's_row_A": 2.24, "height_over_the_edge's_row_A": 0.06, "most_displaced_atom_of_the_slab": "Co, by 0.15 Å", "adatom's_Bader_charge_e": 0.58, "adatom's_Hirshfeld_moment_muB_along_the_top_layer's": -3.88, "change_in_the_work_function_eV": -0.23, "adatom's_rough_share_of_the_motion_along_the_path": 0.94, "atoms_around_the_adatom_A": "Cr 0.00 0.00 0.00; Co -0.02 1.20 -1.99; Co -0.02 -2.34 -0.42; Co 1.23 -1.02 -2.16; Co -1.27 -1.02 -2.15; Co 2.48 1.10 -1.84; Co -2.51 1.10 -1.84; Co 2.47 -2.17 -0.41; Co -2.50 -2.17 -0.41; Co 1.24 3.24 -1.51; Co -1.28 3.24 -1.51; Co -0.02 0.01 -4.12; Co -0.02 -3.22 -2.61"}}, "clean_surface": {"work_function_eV": {"RPBE": 4.58, "r²SCAN+rVV10": 4.95}, "largest_Hirshfeld_moment_of_an_atom_muB": {"RPBE": 1.91, "r²SCAN+rVV10": 1.96}}, "free_atom": {"moment_muB": {"RPBE": 6.0, "r²SCAN+rVV10": 6.0}}, "notes_on_the_results": {"doubts": ["The search in RPBE ended with a site or path that DFT hadn't converged and that might change a barrier."]}, "run_times": ["r²SCAN+rVV10 relaxation of a bulk metal in the DFT code (1 atoms): 13 s on 8 vCPUs (AMD EPYC).", "r²SCAN+rVV10 relaxation of a clean slab (96 atoms): 3,658 s on 16 vCPUs (Intel Xeon).", "RPBE relaxation of a bulk metal in the DFT code (1 atoms): 6 s on 8 vCPUs (AMD EPYC).", "RPBE relaxation of a clean slab, 2 runs (96 atoms): 119 to 541 s each on 16 vCPUs (Intel Xeon).", "search for sites and paths on the learned potential PET-OMat-S v1.0.0 (97 atoms): 169 s on 8 vCPUs (Intel Xeon).", "RPBE single points that steer the search in the DFT code, 10 runs (97 atoms): 16 to 31 s each on one H100.", "search for sites and paths on the learned potential PET-OMat-S v1.0.0, corrected to the DFT points so far, 20 runs (97 atoms): 292 to 3,937 s each on 8 vCPUs (AMD EPYC, Intel Xeon).", "RPBE points that settle a minimum, and its search for lower states, in the DFT code, 9 runs (97 atoms): 41 to 191 s each on one H100.", "RPBE points that settle a saddle, and its search for lower states, in the DFT code, 25 runs (97 atoms): 46 to 249 s each on one H100.", "search for sites and paths on the learned potential PET-OMat-S v1.0.0, corrected to the DFT points so far, 4 runs (97 atoms): 348 to 930 s each on 16 vCPUs (AMD EPYC, Intel Xeon).", "RPBE single point of a clean slab, with the search for lower states, in the DFT code (96 atoms): 394 s on 16 vCPUs (AMD EPYC).", "RPBE states of a free atom in the DFT code (1 atoms): 10 s on 8 vCPUs (AMD EPYC).", "RPBE single points for the adatom's vibrations in the DFT code, 6 runs (97 atoms): 33 to 38 s each on one H100.", "r²SCAN+rVV10 single point of a clean slab, with the search for lower states, in the DFT code (96 atoms): 2,078 s on 16 vCPUs (Intel Xeon).", "r²SCAN+rVV10 states of a free atom in the DFT code (1 atoms): 31 s on 8 vCPUs (AMD EPYC).", "r²SCAN+rVV10 points that settle a minimum, and its search for lower states, in the DFT code, 8 runs (97 atoms): 205 to 446 s each on one H100.", "r²SCAN+rVV10 points that settle a saddle, and its search for lower states, in the DFT code, 16 runs (97 atoms): 176 to 1,077 s each on one H100.", "r²SCAN+rVV10 single points that steer the search in the DFT code, 5 runs (97 atoms): 130 to 177 s each on one H100."]}